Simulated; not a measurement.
{"formula": "PbMnPuO5", "space_group": "P-1", "property": "orbital make-up of the electronic states", "method": {"name": "r²SCAN+U (U = 1.7 eV on Mn and 1 eV on Pu), with Löwdin's projections of the states", "program": "dft", "known_error": "We haven't tested it with a U on an f shell, and without a U another choice of orbitals often changes a share by 10 to 60% of itself, and typically moves a centre by 0.1 eV, or by 0.3 for an early metal's d and 0.7 for a metal's p."}, "notes": ["The DFT code projects the states on free atoms' orbitals, made orthogonal by Löwdin's method, and our own script averages over energy, so counts and shares are approximate.", "A shell's centre is the mean energy of the middle 80% of its filled states, over all its element's atoms, and its marks are the means around their 10% and 90% points. Its count includes its share of the bonds, so a formally empty shell has one too.", "What a shell has below the lowest energy that is counted, as in the 2s bands of N, O and F, is left out, so its count can be short.", "Energies are from the valence-band top, and states are counted down to −12 eV, or −17 for Pb 6s. A shell may have gaps between its marks, so its centre is a mean and needn't be a level. Weight in a distant band can pull a mark far out, and the centre too.", "The U lowers the filled states of the shell that it acts on and raises the empty ones, so these figures depend on its size.", "In reality the 5f states of Pu are much changed by spin–orbit coupling and by correlation, which are left out, so their figures are only a rough guide.", "The shares of the highest filled and the lowest empty state are means over any states that are degenerate with them. Those within 0.3 eV can differ, since a flatter band nearby can outweigh that state.", "The rest of the states lies in shells that aren't named, such as most elements' outer s, or in no orbital, as between the atoms. Most metals' empty p shells aren't projected on, so their neighbours' counts and shares take in part of that weight.", "The d shell of Pu is wide enough to take in part of the neighbours' states, so its weight in the filled states can be too high.", "These states are calculated without spin–orbit coupling, which would split Pb 6p.", "The remaining notes are on the crystal's structure and ground state.", "In our tests on oxides, the gap in r²SCAN with a U missed measured ones by 0.5 eV on average, and was about as often too wide as too narrow.", "r²SCAN+U can choose the wrong magnetic order, or give one to a crystal that really has none."], "caution": "The crystal's structure or ground state is in some doubt; see the notes after the results.", "values": {"filled_shells": {"Pb 6s": {"electrons_per_atom": 1.8, "centre_eV": -5.8, "lower_mark_eV": -7.7, "upper_mark_eV": -1.4}, "Pb 6p": {"electrons_per_atom": 0.9, "centre_eV": -3.36, "lower_mark_eV": -4.8, "upper_mark_eV": -1.3}, "Mn 3d": {"electrons_per_atom": 5.1, "centre_eV": -2.6, "lower_mark_eV": -4.8, "upper_mark_eV": -0.5}, "Pu 6d": {"electrons_per_atom": 1.6, "centre_eV": -4.19, "lower_mark_eV": -6.4, "upper_mark_eV": -2.2}, "Pu 5f": {"electrons_per_atom": 4.7, "centre_eV": -2.2, "lower_mark_eV": -4.0, "upper_mark_eV": -0.7}, "O 2p": {"electrons_per_atom": 4.7, "centre_eV": -3.09, "lower_mark_eV": -4.9, "upper_mark_eV": -1.3}}, "shares_within_0.3_eV_of_the_valence_band_top_percent": {"O 2p": 45, "Mn 3d": 33, "Pu 5f": 14, "Pb 6p": 2, "Pb 6s": 2, "Pu 6d": 1, "the rest": 4}, "shares_within_0.3_eV_of_the_conduction_band_bottom_percent": {"Pu 5f": 71, "O 2p": 21, "Mn 3d": 3, "Pb 6p": 2, "the rest": 3}, "shares_of_the_highest_filled_state_percent": {"O 2p": 50, "Mn 3d": 36, "Pu 5f": 6, "Pb 6p": 2, "Pb 6s": 2, "Pu 6d": 1, "the rest": 4}, "shares_of_the_lowest_empty_state_percent": {"Pu 5f": 77, "O 2p": 17, "Mn 3d": 2, "Pb 6p": 1, "the rest": 3}, "other_spins_edge_below_the_valence_band_top_eV": 1.17, "other_spins_edge_above_the_conduction_band_bottom_eV": 1.13, "top_and_bottom_have_opposite_spins": false}, "structure": {"cell": {"a": 5.984, "b": 6.27, "c": 7.935, "alpha": 100.75, "beta": 109.87, "gamma": 108.1}, "sites": [["Pb", "2i", 0.0709, 0.4433, 0.7542], ["Mn", "2i", 0.4045, 0.0334, 0.7123], ["Pu", "1a", 0, 0, 0], ["Pu", "1h", 0.5, 0.5, 0.5], ["O", "2i", 0.2025, 0.3559, 0.2215], ["O", "2i", 0.213, 0.8537, 0.1759], ["O", "2i", 0.261, 0.0907, 0.9002], ["O", "2i", 0.2659, 0.6958, 0.5494], ["O", "2i", 0.3053, 0.2501, 0.5755]], "relaxed_in": "r²SCAN+U (U = 1.7 eV on Mn and 1 eV on Pu)", "starting_structure": "a calculated one from the Alexandria database"}, "ground_state": {"method": "r²SCAN+U", "program": "dft", "energy_above_hull_meV_per_atom": 261, "magnetic_order": "ferromagnetic"}, "notes_on_the_results": {"notes": ["The remaining notes are on the crystal's structure and ground state.", "The crystal's relaxation began in space group C2/c with 16 atoms in the primitive cell, and didn't keep that symmetry.", "The ground state's moments on plutonium are the spins alone, without the orbital moments that spin–orbit coupling brings. The real moments on plutonium, and their order, may be quite different, or they may vanish.", "The electrons with a U may settle in several states, and this is the lowest that a search found in this cell. An order of f orbitals can distort a crystal far more here than it really does."]}, "run_times": {"this_property": ["r²SCAN+U single point with density of states (32 atoms, 60 k-points, 400-point k-mesh for the density of states, spin-polarised): 16 min on 16 vCPUs (Intel Xeon)."]}}